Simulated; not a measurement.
{"formula": "Yb2Se3", "space_group": "Fddd", "property": "electric field gradients and quadrupole couplings", "method": {"name": "r²SCAN+rVV10", "program": "dft", "known_error": "In our tests on 74 crystals, none a known magnet or with a U, 83 quadrupole couplings lay typically 10% from the measured ones, but small ones can be far off, and in four salts with nearly degenerate d orbitals Fe's Mössbauer splittings were mostly 1.6 to 3 times too large."}, "notes": ["The gradients are for atoms at rest. Vzz is the tensor's principal value of largest size. A site's number counts its element's sites in the structure's order.", "Spin–orbit coupling is left out, which can move the gradients at and beside Yb. In our tests it moved some heavy elements' by next to nothing, and Bi's in Bi₂Se₃ by over half.", "The gradients are those of the magnetic state, whose order, uneven filling of the orbitals or slight distortion can give a site a gradient or an asymmetry that the structure's symmetry forbids. Where it makes a site's atoms differ, the largest is given.", "The remaining notes are on the crystal's structure and ground state.", "A real form can lie above another if it is made at high pressure or temperature. DFT can also misrank two forms, as r²SCAN puts rutile above anatase, and hcp Co above bcc.", "r²SCAN binds trivalent Yb too weakly, by about 0.6 eV for each Yb atom beyond its usual error, and divalent YbCl₂ by 0.4, in our tests against measurement. It also puts Yb's filled 4f levels too high, which narrows the gap of a compound of divalent Yb or closes it.", "r²SCAN+rVV10 can give a metal moments that are too large, or that the real one lacks, and can choose the wrong order."], "caution": "Some of these results are doubtful; see the notes after them.", "values": {"sites": {"Yb1": {"Vzz_1e21_V_per_m2": null}, "Yb2": {"Vzz_1e21_V_per_m2": null}, "Se1": {"Vzz_1e21_V_per_m2": -0.77, "asymmetry": 0.73, "Vzz_axis": "at 25° to its shortest bond (to Yb)"}, "Se2": {"Vzz_1e21_V_per_m2": 2.6, "asymmetry": 0.24, "Vzz_axis": "at 64° to its shortest bond (to Yb)"}}}, "structure": {"origin_choice": 2, "cell": {"a": 8.013, "b": 11.293, "c": 24.292}, "sites": [["Yb", "16g", 0.125, 0.125, 0.0407], ["Yb", "16g", 0.125, 0.125, 0.3779], ["Se", "16e", 0.3679, 0.125, 0.125], ["Se", "32h", 0.1167, 0.3731, 0.2066]], "relaxed_in": "r²SCAN+rVV10", "starting_structure": "a measured one from the Crystallography Open Database"}, "ground_state": {"method": "r²SCAN+rVV10", "program": "dft", "energy_above_hull_meV_per_atom": 93, "magnetic_order": "antiferromagnetic", "kind_of_order_is_decided_in_this_method": false}, "notes_on_the_results": {"notes": ["In 10²¹ V/m², Vzz comes out as +1.58 (asymmetry 0.73) at Yb1 and +1.62 (asymmetry 0.72) at Yb2. That isn't given as a value, since the f shell may be partly filled, and this calculation can't be relied on for which of its orbitals are filled.", "By Löwdin's projections, Se1's p orbital along the axis of Vzz holds 1.53 electrons, and the two across it 1.50 each on average; Se2's p orbital along the axis of Vzz holds 1.51 electrons, and the two across it 1.51 each on average. These counts move charge from anions to cations, so they compare only between sites with like neighbours, and to about 0.03 electron. In our tests an imbalance of under 0.2 electron followed the gradient poorly.", "The remaining notes are on the crystal's structure and ground state.", "Another structure of this formula, one built by analogy with a form of Dy₂Se₃, in space group Pnma, lies 18 meV per atom below the crystal.", "The magnetic order is undecided, since the lowest states are too close to rank with confidence.", "With an open 4f shell on Yb, the crystal may really have a gap: in our tests r²SCAN left none in NaYbS₂, to which HSE06 gave 2.2 eV.", "Spin–orbit coupling takes the ground state's density of states at the Fermi level from 0.72 to 0.96 per eV per atom. So large a change may come from a sharp peak, and is then unreliable."]}, "run_times": {"this_property": ["r²SCAN+rVV10 single point with electric field gradients, with its SCF unconverged, 2 runs (20 atoms, spin-polarised): 15 min (144 k-points) and 21 min (351 k-points) on 16 vCPUs (AMD EPYC).", "r²SCAN+rVV10 single point with electric field gradients, 2 runs (20 atoms, spin-polarised): 15 min (144 k-points) and 21 min (351 k-points) on 32 vCPUs.", "r²SCAN+rVV10 single point, with its SCF unconverged (20 atoms, 144 k-points, spin-polarised): 15 min on 16 vCPUs (AMD EPYC).", "r²SCAN+rVV10 single point (20 atoms, 144 k-points, spin-polarised): 27 min on 32 vCPUs (AMD EPYC).", "Together these used 47 vCPU-hours."]}}